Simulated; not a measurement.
{"formula": "MgCoIr", "space_group": "Imma", "property": "relaxed structure and formation energy", "method": {"name": "r²SCAN", "program": "dft", "known_error": "On magnetic metals in our tests, it missed measured formation enthalpies by 0.08 eV per atom and volumes by 2% on average. Its competing phases and elements may have used any of our builds. Put on one zero, their energies agreed within 0.13 meV per atom in nine of ten, but about one magnetic run in fifty ended in another state."}, "notes": ["A learned potential took the relaxation's first steps, and DFT finished it. No distortion of lower symmetry was looked for, except any that an order of spins or orbitals brings, so the crystal may be unstable against one.", "The values with spin–orbit coupling rest on a further run, with no atom moved and the spins started along c. All the others leave it out.", "The hull is built from a list of measured and predicted phases of these elements, in the same method. Most of those were relaxed by a learned potential and then loosely by DFT, which in a few left the potential's cell as it was.", "In our tests the cohesive energies of 22 transition metals missed by 0.4 eV per atom on average, and a compound carries its elements' errors in proportion.", "The states at the Fermi level are averaged over about 0.1 eV.", "The formation energy is relative to hcp Mg, ferromagnetic fcc Co (lower in r²SCAN than its usual form) and fcc Ir.", "Our list of phases has no other structure of this formula, so none was compared.", "r²SCAN puts the magnetic metals Cr, Fe and Co too low in energy beside many of their compounds, so one that has been made can seem unstable, most of all where that element is among its competing phases. In our tests, the formation energies of CoSb, Co₂P, Zr₂Co, HfCo₂, FeGe, FeSi and Cr₃Si lay about 0.1 to 0.2 eV per atom above measured ones, but those of Pt's alloys with Cr or Fe (CrPt₃, FePt, FePt₃ and Fe₃Pt) lay about as far below.", "r²SCAN can give a metal moments that are too large, or that the real one lacks, and can choose the wrong order."], "values": {"formation_energy_eV_per_atom": -0.189, "energy_above_hull_meV_per_atom": 78, "cohesive_energy_eV_per_atom": 4.71, "band_gap_eV": 0.0, "states_at_fermi_level_per_eV_per_atom": 0.48, "unenhanced_sommerfeld_coefficient_mJ_per_K2_per_mol_of_atoms": 1.14, "density_g_per_cm3": 10.29, "volume_Å3_per_atom": 14.81, "magnetic_order": "antiferromagnetic", "kind_of_order_is_decided_in_this_method": true, "net_moment_μB_per_formula_unit": 0.0, "formation_energy_with_spin_orbit_eV_per_atom": -0.193, "band_gap_with_spin_orbit_eV": 0.0, "states_at_fermi_level_with_spin_orbit_per_eV_per_atom": 0.49, "dimensions_of_bonding": 3, "is_polar": false, "nearest_neighbours_Å": {"Co–Co": 2.46, "Co–Ir": 2.48, "Mg–Co": 2.84}, "neighbours": {"Mg": "6 Co (2 at 2.84 and 4 at 3.04 Å), 6 Ir (2 at 2.86 and 4 at 2.93 Å) and 4 Mg (2 at 2.97 and 2 at 3.17 Å)", "Co": "2 Co at 2.46 Å, 4 Ir at 2.48 Å and 6 Mg (2 at 2.84 and 4 at 3.04 Å) [icosahedron]", "Ir": "4 Co at 2.48 Å, 2 Ir at 2.65 Å and 6 Mg (2 at 2.86 and 4 at 2.93 Å) [icosahedron]"}, "lowest_mixture_of_other_formulas": [{"formula": "MgIr", "space_group": "Cmce", "share_of_atoms": 0.667, "formation_energy_eV_per_atom": -0.401, "structure_is_from": "the Materials Project"}, {"formula": "Co", "share_of_atoms": 0.333}], "energy_above_that_mixture_meV_per_atom": 78}, "structure": {"cell": {"a": 4.929, "b": 5.309, "c": 6.791}, "sites": [["Mg", "4e", 0, 0.25, 0.6274], ["Co", "4c", 0.25, 0.25, 0.25], ["Ir", "4a", 0, 0, 0]], "relaxed_in": "r²SCAN", "before_relaxation": {"source": "a calculated one from the Alexandria database", "space_group": "Imma", "cell": {"a": 4.799, "b": 5.25, "c": 7.044}, "sites": [["Mg", "4e", 0, 0.25, 0.6248], ["Co", "4c", 0.25, 0.25, 0.25], ["Ir", "4a", 0, 0, 0]]}}, "run_times": {"relaxation_and_ground_state": ["The learned potential PET-OMat, first guess at the structure, which DFT may not use (6 atoms): 15 s on 4 vCPUs (AMD EPYC).", "r²SCAN single point, 8 runs (6 atoms): from 9 s (576 k-points, light settings) to 29 s (576 k-points, spin-polarised, light settings) on 4 vCPUs (AMD EPYC), summing to 2.3 min.", "r²SCAN single point, 14 runs (spin-polarised): from 13 s (12 atoms, 288 k-points, light settings) to 33 s (24 atoms, 160 k-points, light settings) on 16 vCPUs (AMD EPYC), summing to 4.4 min.", "r²SCAN relaxation, 3 runs (6 atoms, spin-polarised): from 16 s (8×8×8 k-mesh, 7 steps) to 23 s (10×10×10 k-mesh, 4 steps) on 16 vCPUs (AMD EPYC), summing to 56 s.", "r²SCAN single point with band energies (6 atoms, 10×10×10 k-mesh, bands at 629 k-points, spin-polarised): 30 s on 16 vCPUs (AMD EPYC).", "r²SCAN single point with density of states (6 atoms, 192 k-points, 1,536-point k-mesh for the density of states, spin-polarised): 18 s on 16 vCPUs (AMD EPYC).", "r²SCAN+SOC single point with density of states (6 atoms, 192 k-points, 1,536-point k-mesh for the density of states): 28 s on 16 vCPUs (AMD EPYC).", "Together these used 1.9 vCPU-hours."]}}